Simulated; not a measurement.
{"material": "amorphous La₇₉Zr₂₁ oxide", "family": "amorphous high-κ oxides", "design": {"base": "La", "second": "Zr", "second_percent": 21, "third": null, "third_percent": 0, "fourth": null, "fourth_percent": 0, "nitrogen": 0}, "nominal_atomic_percent": {"La": 30.33, "O": 61.61, "Zr": 8.06}, "method": "The learned potential PET-MAD-S 1.6 cooled 6 melts of about 99 atoms (starting temperature 3900 to 4400 K) at 86 to 260 K/ps, with its pressure corrected to DFT's, to 45% of their starting temperature, and then to 300 K in a few ps. r²SCAN+rVV10 then relaxed each glass's atoms and volume at 0 K. Springs kept the hot anions from pairing. So fast a quench leaves more disorder than a real glass has, and the composition may really crystallise or unmix. VASP then calculated the cells in r²SCAN+rVV10 at one k-point, without spin. A learned potential proposes how the ions follow a strain or a field, and directions in which it slides are pinned. That can leave one cell's modulus a fifth too high. The moduli are Voigt's averages, an upper bound. Neighbours are counted within 1.32 times the cation's usual distance to its three nearest anions, and their means are over the cations. The mean bond length averages each kind of bond's median. The formation energy is from the elements' crystals and molecules, with no correction. The electrons' responses are plain r²SCAN's. The spectrum is of independent electrons on a finer mesh, with the empty bands raised by HSE06's shift. Tauc's line is fitted where α is 30,000 to 200,000 per cm, and no gap is given where it ends well below the cells' lowest transitions. The index is at 633 nm, from ε∞ in a finite field, with that spectrum's dispersion.", "check_against_measurements": {"summary": "Against measurements on dense films and bulk glasses of oxides and oxynitrides, this method's mean error, and its root-mean-square error in a change, were: density 1% low and 5% (45 cases); Young's modulus 18% low and 21% (29 cases); index 1% high and 3% (34 cases); dielectric constant κ 3% low and 37% (76 cases); Tauc gap 13% low and 23% (31 cases, and 1 with no value). Over amorphous materials of all sorts, they were 1% high and 2% for 50 bond lengths, and 1% high and 13% for 53 coordination numbers. No formation energy or thermal conductivity was compared.", "properties": {"density": {"bar": "met", "least_change_taken_as_resolved": "12%"}, "Young's modulus": {"bar": "missed, with an error in a change of 21% (23% among films), against a bar of 11% and 64% for predicting no change", "least_change_taken_as_resolved": "26%"}, "refractive index": {"bar": "missed, with an error in a change of 4.1% among films, against a bar of 3.5% and 19% for predicting no change", "least_change_taken_as_resolved": "7%"}, "dielectric constant κ": {"bar": "missed, with an error in a change of 37% (45% among films), against a bar of 15% and 90% for predicting no change", "least_change_taken_as_resolved": "57%"}, "Tauc gap": {"bar": "missed, with an error in a change of 23%, against a bar of 9% and 39% for predicting no change", "least_change_taken_as_resolved": "26%"}, "mean bond length": {"bar": "missed, with an error in a change of 2.7% among films, against a bar of 2% and 22% for predicting no change", "least_change_taken_as_resolved": "4%"}, "mean coordination number": {"bar": "missed, with an error in a change of 13% (15% among films), against a bar of 10% and 69% for predicting no change", "least_change_taken_as_resolved": "17%"}}}, "known_limit": "In the comparison with measurements, five of nine films with much La or Zr had a calculated κ of 1.6 to 1.8 times the measured one, though two of LaLuO₃ had a third too little. So a rise in κ that comes from adding either may not be real.", "density_g_per_cm3": {"mean": 6.004, "standard_error": 0.058, "cells": 6}, "youngs_modulus_gpa": {"mean": 82.745, "standard_error": 4.075, "cells": 6}, "refractive_index": {"mean": 2.077, "standard_error": 0.008, "cells": 4}, "static_dielectric_constant": {"mean": 24.492, "standard_error": 0.647, "cells": 4}, "tauc_gap_ev": {"mean": 5.06, "standard_error": 0.022, "cells": 4}, "mean_coordination": {"mean": 6.377, "standard_error": 0.054, "cells": 6}, "mean_bond_length_angstrom": {"mean": 2.392, "standard_error": 0.006, "cells": 6}, "formation_energy_ev_per_atom": {"mean": -3.683, "standard_error": 0.008, "cells": 6}, "neighbours": {"La": {"O": {"number": 6.561, "median_distance_angstrom": 2.461}}, "O": {"La": {"number": 3.227, "median_distance_angstrom": 2.461}, "Zr": {"number": 0.746, "median_distance_angstrom": 2.091}}, "Zr": {"O": {"number": 5.688, "median_distance_angstrom": 2.091}}}, "spectrum": {"note": "Near and below the gap it includes the defect states that so fast a quench leaves.", "photon_energy_ev": [4.1, 4.6, 5.1, 5.6, 6.1, 6.6, 7.1, 7.6, 8.1], "epsilon_2": [0.0, 0.001, 0.058, 0.506, 1.736, 3.45, 5.088, 5.328, 4.834]}, "notes_on_the_results": {"remarks": ["1 of the 6 melts showed Bragg peaks at first, and ended amorphous only when cooled again, faster.", "HSE06's highest filled and lowest empty levels at Γ, which may be a defect's, lie 4.87, 4.88, 4.84, 4.66 eV apart in the cells. It puts the six levels on each side of the gap 1.08 eV further apart, on average, than r²SCAN does.", "Tauc's line is fitted to the cells' mean r²SCAN spectrum of independent electrons, raised by that much, where α is 30,000 to 200,000 cm⁻¹. α first reaches 10,000 cm⁻¹ at 5.20 eV and 100,000 cm⁻¹ at 5.80 eV.", "The cells' own indices are 2.074, 2.091, 2.087, 2.055, and those cells' mean density is 5.981 g/cm³."]}, "run_times": ["melt and quench on the learned potential PET-MAD-S 1.6, 6 runs (99 atoms): 3,971 to 9,924 s each on 4 vCPUs (Intel Xeon).", "r²SCAN+rVV10 relaxation in VASP, 6 runs (99 atoms): 905 to 1,813 s each on 16 vCPUs (AMD EPYC, Intel Xeon).", "r²SCAN response to a field in VASP, 4 runs (99 atoms): 2,465 to 4,924 s each on 16 vCPUs (AMD EPYC, Intel Xeon).", "r²SCAN+rVV10 force constants in VASP, 4 runs (99 atoms): 1,096 to 1,319 s each on 16 vCPUs (Intel Xeon).", "r²SCAN+rVV10 elastic constants in VASP, 6 runs (99 atoms): 1,874 to 4,278 s each on 16 vCPUs (AMD EPYC, Intel Xeon).", "HSE06 levels in VASP, 4 runs (99 atoms): 408 to 672 s each on 16 vCPUs (AMD EPYC, Intel Xeon).", "r²SCAN optical spectrum in VASP, 4 runs (99 atoms): 1,427 to 2,105 s each on 16 vCPUs (AMD EPYC, Intel Xeon)."]}